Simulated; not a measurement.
{"formula": "K3Mg2PuCl9", "space_group": "C2/m", "property": "band gap", "method": {"name": "HSE06, without phonons or spin–orbit coupling", "program": "dft", "known_error": "We have no test on such magnets, and in our tests on four magnetic dioxides of actinides HSE06 missed the measured gap by 0.3 eV on average."}, "notes": ["Spin–orbit coupling, which is left out, splits the 5f bands of plutonium, and may change this gap markedly.", "HSE06 with spin–orbit coupling isn't set up here for magnets.", "The remaining notes are on the crystal's structure and ground state.", "The ground state's moments on plutonium are the spins alone, without the orbital moments that spin–orbit coupling brings. The real moments on plutonium, and their order, may be quite different, and in many such metals they vanish.", "r²SCAN puts the filled 5f levels of plutonium too high and the empty ones too low, so the real gap may be much wider than r²SCAN's, as it was by 1.5 to 2 eV in our tests of three dioxides.", "r²SCAN+rVV10 can choose the wrong magnetic order, or give one to a crystal that really has none."], "caution": "The crystal's structure or ground state is in some doubt; see the notes after the results.", "structure": {"cell": {"a": 12.375, "b": 7.156, "c": 9.256, "beta": 90.1}, "sites": [["K", "2a", 0, 0, 0], ["K", "4i", 0.333, 0, 0.7163], ["Mg", "4i", 0.3353, 0, 0.1559], ["Pu", "2c", 0, 0, 0.5], ["Cl", "2b", 0, 0.5, 0], ["Cl", "4e", 0.25, 0.25, 0], ["Cl", "4i", 0.1823, 0, 0.3215], ["Cl", "8j", 0.0771, 0.2563, 0.7006]], "relaxed_in": "r²SCAN+rVV10", "starting_structure": "a calculated one from the Alexandria database"}, "values": {"band_gap_eV": 1.24, "gap_type": "direct", "valence_top_at": "Γ", "conduction_bottom_at": "Γ", "least_direct_gap_eV": 1.24, "band_gap_with_spin_orbit_eV": null}, "ground_state": {"method": "r²SCAN+rVV10", "program": "dft", "energy_above_hull_meV_per_atom": 80, "band_gap_eV": 0.06, "band_gap_with_spin_orbit_eV": 0.0, "magnetic_order": "ferromagnetic", "kind_of_order_is_decided_in_this_method": false}, "notes_on_the_results": {"notes": ["Both edges belong to the majority spin.", "The remaining notes are on the crystal's structure and ground state.", "The crystal's relaxation began in space group P-3m1 with 15 atoms in the primitive cell, and didn't keep that symmetry.", "A partly filled 5f shell has several states in r²SCAN, and a calculation can end in one that is up to 0.1 eV per atom above the lowest, with another gap and another ranking of the magnetic orders. In our tests, r²SCAN's volumes for metals with moments on plutonium ran from 6% too small to 10% too large. An order of the 5f electrons can distort a crystal far more here than it really does: in our tests it strained a cubic one by 3.5%. In our tests, r²SCAN put plutonium's dihalides, Pu₂Cl₅ and Pu₂Br₅ 50 to 150 meV per atom below mixtures of the metal and the trihalide. That is doubtful, since a study of the phase diagram of Pu and PuCl₃ found no lower chloride (Los Alamos report LADC-5728).", "The magnetic order is undecided, since the lowest states are too close to rank with confidence. The spins lie 7.1 Å or more apart and hardly couple, so they would be paramagnetic at all but the lowest temperatures."]}, "run_times": {"this_property": ["HSE06 single point with band energies, 2 runs (15 atoms, 18 k-points, bands at 6 k-points, spin-polarised): 5.5 to 12 min each on 16 vCPUs (Intel Xeon).", "PBEsol+U single point, 2 runs (15 atoms, 9 k-points, spin-polarised): 5 to 48 s each on 4 vCPUs (AMD EPYC).", "PBEsol+U search for the lowest filling of the orbitals (15 atoms, 9 k-points, spin-polarised, light settings): 52 s on 4 vCPUs (AMD EPYC).", "Together these used 4.8 vCPU-hours."]}}